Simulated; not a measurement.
{"material": "GaN/In₀.₂₅Al₀.₇₅N on GaN(10−10)", "family": "junctions of wurtzite nitrides and oxides", "design": {"substrate": "GaN", "face": "10-10", "first": "GaN", "second": "In0.25Al0.75N"}, "junction": "GaN/In₀.₂₅Al₀.₇₅N on GaN(10−10)", "substrate": "GaN", "face": "10-10", "method": "VASP 6.6.1, with our DFT code for larger cells. Each layer is strained to the substrate's lattice and relaxed in r²SCAN+rVV10. Its band edges are HSE06's, plus the shift that spin–orbit coupling gives the valence edge in r²SCAN. A superlattice of the two, relaxed in r²SCAN, lines them up. An alloy's conduction edge is the centre of its lowest unfolded valley. For the second layer, our DFT code then relaxed the small cell and several random ones of 256 atoms in r²SCAN+rVV10, under the same strain, and calculated their levels in HSE06. The random cells' mean edges take the place of the small cell's. They are lined up with that cell by the mean potential at their atoms. The two programs' energies are matched at the small cell's highest filled and lowest empty levels, and our DFT code's unfolded weights are scaled to match VASP's in the small cell. The superlattice, the spin–orbit shift and the structures that are shown are the small cell's.", "check_against_measurements": {"summary": "Against ten measured wurtzite junctions, all with GaN or ZnO as one side, changes in the barrier for holes were worse than predicting none. That comes from ScAlN on GaN, which missed a second-hand value (Jin et al., 2020, as quoted by Lonergan et al., 2026) by 0.79 eV. Our DFT code gives the same barrier within 0.01, and the cause is unchecked. Scandium was left out of these rules after that was seen. The other nine missed by 0.07 on average, where their measured barriers average only 0.11 and none is over 0.25, so they miss the bar too. Of four barriers for electrons, two came out at about half the measured value, and one at over twice it. Larger barriers are unchecked, and the gaps weren't scored.", "properties": {"barrier for electrons": {"bar": "missed, with only four measured junctions against the six needed, which were 0.18 eV off on barriers that average 0.33", "least_change_taken_as_resolved": "0.35 eV"}, "barrier for holes": {"bar": "missed, with an error in a change of 0.25 eV, or 0.09 without one junction with scandium, where predicting no change has 0.17 and the bar is half of that", "least_change_taken_as_resolved": "0.35 eV"}}, "failed": {"barrier for holes, counting one junction with scandium, which was then left out of the family": "an error in a change of 0.25 eV, against a bar of 0.09 and 0.17 for predicting no change"}}, "limits": "The atoms are at rest and the interfaces abrupt. Each layer is taken as coherent and uniform, whether or not it could be grown so. This method's gaps are mostly too small, by up to about 0.3 eV in cubic III–V compounds, 0.5 in cubic II–VI ones and 0.9 in ZnO, so it can close a narrow gap that is really open. In the second layer, the small cell lines indium up in a chain, which tends to lift and split its top valence levels. That is why the edges are from larger cells. The splitting and the structures that are shown, the superlattice's too, have the chain, and aren't the random alloy's. The random cells' standard errors are only from the scatter between them, and their edges aren't known to have converged with their size. In the second layer, the highest level of some random cells is a tail state with little of Γ's weight, and their band itself lies lower. The check against measurements was made without the larger cells, so it doesn't test that step.", "definition": "A barrier is the step in energy that a carrier meets in passing from the first layer into the second, as the mean of the superlattice's two interfaces. For electrons it is the second layer's conduction edge less the first's, and for holes the first layer's valence edge less the second's.", "barriers_eV": {"HSE06": {"electrons": -0.013, "holes": 0.312}, "HSE06 with spin–orbit coupling": {"electrons": -0.013, "holes": 0.317}}, "alignment_as_calculated": "of type II, with electrons in the second layer and holes in the first, whose edges lie 3.21 eV apart, though its smaller barrier is near enough to zero for the method's error to change the type", "first_layer": {"material": "GaN", "cell": "four atoms", "unstrained_a_by_Vegards_law_A": 3.182, "mean_strain_in_plane_percent": 0.0, "strain_along_growth_axis_percent": -0.0, "mean_tensile_stress_in_plane_GPa": 0.0, "mean_bond_lengths_A": {"Ga–N": 1.947}, "band_gap_eV": {"HSE06": 3.224, "HSE06 with spin–orbit coupling": 3.222}, "HSE06_valleys_above_conduction_edge_eV": {"Γ": [-0.0], "U": [2.18, 2.18, 2.18], "K": [3.11], "M": [3.15, 3.15, 3.15]}, "r2SCAN_splitting_of_top_two_valence_bands_eV": 0.004, "structure_before_relaxing": {"cell_A": [[5.181, 0.0, 0.0], [0.0, 3.182, 0.0], [0.0, -1.591, 2.756]], "symbols": ["Ga", "N", "Ga", "N"], "positions_A": [[1.295, 0.0, 1.837], [3.238, 0.0, 1.837], [3.886, 1.591, 0.919], [0.648, 1.591, 0.919]]}, "structure_after_relaxing": {"cell_A": [[5.181, 0.0, 0.0], [0.0, 3.182, 0.0], [0.0, -1.591, 2.756]], "symbols": ["Ga", "N", "Ga", "N"], "positions_A": [[1.291, 0.0, 1.837], [3.243, 0.0, 1.837], [3.881, 1.591, 0.919], [0.652, 1.591, 0.919]]}}, "second_layer": {"material": "In0.25Al0.75N", "cell": "one special quasirandom structure of 32 atoms, and 12 random cells of 256 for its edges", "unstrained_a_by_Vegards_law_A": 3.212, "mean_strain_in_plane_percent": -0.22, "strain_along_growth_axis_percent": 0.11, "mean_tensile_stress_in_plane_GPa": -1.5, "mean_bond_lengths_A": {"Al–N": 1.909, "In–N": 2.104}, "band_gap_eV": {"HSE06": 3.524, "HSE06 with spin–orbit coupling": 3.526}, "standard_errors_of_the_random_cells_mean_eV": {"valence_edge": 0.024, "conduction_edge": 0.007, "gap": 0.029}, "small_cells_HSE06_valleys_above_its_own_conduction_edge_eV": {"Γ": [0.0], "U": [1.83, 1.85, 1.82], "K": [2.3], "M": [2.63, 2.68, 2.6]}, "small_cells_r2SCAN_splitting_of_top_two_valence_bands_by_strain_and_its_low_symmetry_eV": 0.161, "small_cells_own_highest_level_above_the_valence_edge_eV": 0.029, "structure_before_relaxing": {"cell_A": [[10.362, 0.0, 0.0], [0.0, 6.364, 0.0], [0.0, -3.182, 5.571]], "symbols": ["In", "N", "Al", "N", "Al", "N", "In", "N", "Al", "N", "Al", "N", "Al", "N", "Al", "N", "Al", "N", "Al", "N", "Al", "N", "Al", "N", "In", "N", "Al", "N", "In", "N", "Al", "N"], "positions_A": [[1.295, 0.0, 1.857], [3.238, 0.0, 1.857], [3.886, 1.591, 0.928], [0.648, 1.591, 0.928], [1.295, -1.591, 4.642], [3.238, -1.591, 4.642], [3.886, 0.0, 3.714], [0.648, 0.0, 3.714], [1.295, 3.182, 1.857], [3.238, 3.182, 1.857], [3.886, 4.773, 0.928], [0.648, 4.773, 0.928], [1.295, 1.591, 4.642], [3.238, 1.591, 4.642], [3.886, 3.182, 3.714], [0.648, 3.182, 3.714], [6.476, 0.0, 1.857], [8.419, 0.0, 1.857], [9.067, 1.591, 0.928], [5.829, 1.591, 0.928], [6.476, -1.591, 4.642], [8.419, -1.591, 4.642], [9.067, 0.0, 3.714], [5.829, 0.0, 3.714], [6.476, 3.182, 1.857], [8.419, 3.182, 1.857], [9.067, 4.773, 0.928], [5.829, 4.773, 0.928], [6.476, 1.591, 4.642], [8.419, 1.591, 4.642], [9.067, 3.182, 3.714], [5.829, 3.182, 3.714]]}, "structure_after_relaxing": {"cell_A": [[10.362, 0.0, 0.0], [0.0, 6.364, 0.0], [0.0, -3.182, 5.57]], "symbols": ["In", "N", "Al", "N", "Al", "N", "In", "N", "Al", "N", "Al", "N", "Al", "N", "Al", "N", "Al", "N", "Al", "N", "Al", "N", "Al", "N", "In", "N", "Al", "N", "In", "N", "Al", "N"], "positions_A": [[1.255, 0.014, 1.86], [3.345, 0.016, 1.731], [3.875, 1.579, 0.898], [0.574, 1.717, 0.847], [1.238, -1.595, 4.665], [3.118, -1.695, 4.738], [3.915, -0.019, 3.738], [0.593, -0.018, 3.856], [1.275, 3.171, 1.835], [3.229, 3.169, 1.852], [3.824, 4.784, 0.921], [0.631, 4.644, 0.866], [1.231, 1.583, 4.659], [3.141, 1.693, 4.72], [3.747, 3.198, 3.743], [0.698, 3.186, 3.698], [6.502, -0.002, 1.817], [8.469, -0.012, 1.832], [9.065, 1.594, 0.904], [5.807, 1.482, 0.833], [6.501, -1.614, 4.639], [8.436, -1.631, 4.639], [9.054, -0.028, 3.72], [6.047, -0.114, 3.628], [6.462, 3.19, 1.885], [8.602, 3.18, 1.874], [9.128, 4.754, 0.923], [5.699, 4.904, 0.992], [6.528, 1.65, 4.654], [8.653, 1.604, 4.641], [9.16, 3.189, 3.708], [5.63, 3.338, 3.799]]}}, "superlattice_before_relaxing": {"cell_A": [[10.362, 0.0, 0.0], [0.0, 6.364, 0.0], [0.0, 0.0, 22.162]], "symbols": ["Ga", "N", "Ga", "N", "Ga", "N", "Ga", "N", "Ga", "N", "Ga", "N", "Ga", "N", "Ga", "N", "Ga", "N", "Ga", "N", "Ga", "N", "Ga", "N", "Ga", "N", "Ga", "N", "Ga", "N", "Ga", "N", "Ga", "N", "Ga", "N", "Ga", "N", "Ga", "N", "Ga", "N", "Ga", "N", "Ga", "N", "Ga", "N", "Ga", "N", "Ga", "N", "Ga", "N", "Ga", "N", "Ga", "N", "Ga", "N", "Ga", "N", "Ga", "N", "In", "N", "Al", "N", "Al", "N", "In", "N", "Al", "N", "Al", "N", "Al", "N", "Al", "N", "Al", "N", "Al", "N", "Al", "N", "Al", "N", "In", "N", "Al", "N", "In", "N", "Al", "N", "In", "N", "Al", "N", "Al", "N", "In", "N", "Al", "N", "Al", "N", "Al", "N", "Al", "N", "Al", "N", "Al", "N", "Al", "N", "Al", "N", "In", "N", "Al", "N", "In", "N", "Al", "N"], "positions_A": [[1.291, 0.0, 1.837], [3.243, -0.0, 1.837], [3.881, 1.591, 0.919], [0.652, 1.591, 0.919], [1.291, 4.773, 4.593], [3.243, 4.773, 4.593], [3.881, 6.364, 3.674], [0.652, 0.0, 3.674], [1.291, 3.182, 7.348], [3.243, 3.182, 7.348], [3.881, 4.773, 6.43], [0.652, 4.773, 6.43], [1.291, 1.591, 10.104], [3.243, 1.591, 10.104], [3.881, 3.182, 9.185], [0.652, 3.182, 9.186], [1.291, 3.182, 1.837], [3.243, 3.182, 1.837], [3.881, 4.773, 0.919], [0.652, 4.773, 0.919], [1.291, 1.591, 4.593], [3.243, 1.591, 4.593], [3.881, 3.182, 3.674], [0.652, 3.182, 3.674], [1.291, 0.0, 7.348], [3.243, -0.0, 7.348], [3.881, 1.591, 6.43], [0.652, 1.591, 6.43], [1.291, 4.773, 10.104], [3.243, 4.773, 10.104], [3.881, 6.364, 9.185], [0.652, -0.0, 9.186], [6.472, 0.0, 1.837], [8.424, -0.0, 1.837], [9.062, 1.591, 0.919], [5.833, 1.591, 0.919], [6.472, 4.773, 4.593], [8.424, 4.773, 4.593], [9.062, 6.364, 3.674], [5.833, 0.0, 3.674], [6.472, 3.182, 7.348], [8.424, 3.182, 7.348], [9.062, 4.773, 6.43], [5.833, 4.773, 6.43], [6.472, 1.591, 10.104], [8.424, 1.591, 10.104], [9.062, 3.182, 9.185], [5.833, 3.182, 9.186], [6.472, 3.182, 1.837], [8.424, 3.182, 1.837], [9.062, 4.773, 0.919], [5.833, 4.773, 0.919], [6.472, 1.591, 4.593], [8.424, 1.591, 4.593], [9.062, 3.182, 3.674], [5.833, 3.182, 3.674], [6.472, 0.0, 7.348], [8.424, -0.0, 7.348], [9.062, 1.591, 6.43], [5.833, 1.591, 6.43], [6.472, 4.773, 10.104], [8.424, 4.773, 10.104], [9.062, 6.364, 9.185], [5.833, -0.0, 9.186], [1.255, 0.014, 12.882], [3.345, 0.016, 12.753], [3.875, 1.579, 11.921], [0.574, 1.717, 11.87], [1.238, 4.769, 15.687], [3.118, 4.669, 15.761], [3.915, 6.345, 14.76], [0.593, 6.346, 14.879], [1.275, 3.171, 12.857], [3.229, 3.169, 12.875], [3.824, 4.784, 11.944], [0.631, 4.644, 11.889], [1.231, 1.583, 15.681], [3.141, 1.693, 15.742], [3.747, 3.198, 14.766], [0.698, 3.186, 14.72], [6.502, 6.362, 12.839], [8.469, 6.352, 12.855], [9.065, 1.594, 11.927], [5.807, 1.482, 11.856], [6.501, 4.75, 15.662], [8.436, 4.733, 15.661], [9.054, 6.336, 14.742], [6.047, 6.25, 14.651], [6.462, 3.19, 12.908], [8.602, 3.18, 12.897], [9.128, 4.754, 11.946], [5.699, 4.904, 12.014], [6.528, 1.65, 15.677], [8.653, 1.604, 15.663], [9.16, 3.189, 14.731], [5.63, 3.338, 14.821], [1.255, 3.196, 18.452], [3.345, 3.198, 18.323], [3.875, 4.761, 17.49], [0.574, 4.899, 17.439], [1.238, 1.587, 21.257], [3.118, 1.487, 21.33], [3.915, 3.163, 20.33], [0.593, 3.164, 20.449], [1.275, 6.353, 18.427], [3.229, 6.351, 18.444], [3.824, 1.602, 17.513], [0.631, 1.462, 17.458], [1.231, 4.765, 21.251], [3.141, 4.875, 21.312], [3.747, 0.016, 20.335], [0.698, 0.004, 20.29], [6.502, 3.18, 18.409], [8.469, 3.17, 18.425], [9.065, 4.776, 17.497], [5.807, 4.664, 17.426], [6.501, 1.568, 21.232], [8.436, 1.551, 21.231], [9.054, 3.154, 20.312], [6.047, 3.068, 20.22], [6.462, 0.008, 18.478], [8.602, 6.362, 18.467], [9.128, 1.572, 17.515], [5.699, 1.722, 17.584], [6.528, 4.832, 21.247], [8.653, 4.786, 21.233], [9.16, 0.007, 20.301], [5.63, 0.156, 20.391]]}, "superlattice_after_relaxing": {"cell_A": [[10.362, 0.0, 0.0], [0.0, 6.364, 0.0], [0.0, 0.0, 22.162]], "symbols": ["Ga", "N", "Ga", "N", "Ga", "N", "Ga", "N", "Ga", "N", "Ga", "N", "Ga", "N", "Ga", "N", "Ga", "N", "Ga", "N", "Ga", "N", "Ga", "N", "Ga", "N", "Ga", "N", "Ga", "N", "Ga", "N", "Ga", "N", "Ga", "N", "Ga", "N", "Ga", "N", "Ga", "N", "Ga", "N", "Ga", "N", "Ga", "N", "Ga", "N", "Ga", "N", "Ga", "N", "Ga", "N", "Ga", "N", "Ga", "N", "Ga", "N", "Ga", "N", "In", "N", "Al", "N", "Al", "N", "In", "N", "Al", "N", "Al", "N", "Al", "N", "Al", "N", "Al", "N", "Al", "N", "Al", "N", "Al", "N", "In", "N", "Al", "N", "In", "N", "Al", "N", "In", "N", "Al", "N", "Al", "N", "In", "N", "Al", "N", "Al", "N", "Al", "N", "Al", "N", "Al", "N", "Al", "N", "Al", "N", "Al", "N", "In", "N", "Al", "N", "In", "N", "Al", "N"], "positions_A": [[1.285, 0.012, 1.841], [3.232, 0.022, 1.882], [3.872, 1.572, 0.907], [0.635, 1.572, 0.878], [1.286, 4.773, 4.584], [3.239, 4.771, 4.603], [3.879, 6.37, 3.701], [0.641, 0.001, 3.671], [1.29, 3.182, 7.335], [3.243, 3.183, 7.359], [3.879, 4.775, 6.443], [0.651, 4.776, 6.424], [1.293, 1.617, 10.107], [3.255, 1.607, 10.147], [3.883, 3.181, 9.193], [0.648, 3.179, 9.154], [1.28, 3.169, 1.809], [3.232, 3.167, 1.832], [3.816, 4.799, 0.946], [0.687, 4.789, 0.895], [1.284, 1.591, 4.591], [3.235, 1.596, 4.612], [3.873, 3.179, 3.677], [0.649, 3.18, 3.655], [1.287, -0.001, 7.361], [3.239, -0.0, 7.372], [3.878, 1.59, 6.448], [0.651, 1.586, 6.428], [1.291, 4.743, 10.101], [3.249, 4.757, 10.139], [3.876, 6.364, 9.217], [0.659, -0.0, 9.212], [6.454, 0.033, 1.867], [8.413, -0.002, 1.812], [9.048, 1.584, 0.866], [5.854, 1.617, 0.858], [6.468, 4.774, 4.597], [8.422, 4.771, 4.593], [9.054, 6.366, 3.666], [5.833, 0.019, 3.703], [6.472, 3.183, 7.359], [8.424, 3.182, 7.376], [9.062, 4.772, 6.443], [5.834, 4.772, 6.433], [6.472, 1.571, 10.104], [8.433, 1.593, 10.194], [9.06, 3.179, 9.225], [5.842, 3.178, 9.198], [6.46, 3.173, 1.873], [8.422, 3.186, 1.8], [9.109, 4.779, 0.895], [5.757, 4.778, 1.083], [6.473, 1.597, 4.621], [8.426, 1.594, 4.597], [9.06, 3.181, 3.659], [5.828, 3.171, 3.701], [6.475, 0.001, 7.342], [8.431, -0.0, 7.381], [9.064, 1.591, 6.446], [5.832, 1.595, 6.445], [6.476, 4.792, 10.08], [8.434, 4.767, 10.188], [9.064, 6.364, 9.237], [5.833, 0.004, 9.156], [1.254, -0.005, 12.869], [3.348, -0.002, 12.691], [3.888, 1.602, 11.926], [0.589, 1.734, 11.91], [1.247, 4.768, 15.692], [3.127, 4.672, 15.747], [3.908, 6.341, 14.719], [0.609, 6.345, 14.879], [1.285, 3.182, 12.881], [3.243, 3.183, 12.878], [3.886, 4.762, 11.913], [0.589, 4.624, 11.904], [1.241, 1.585, 15.68], [3.153, 1.689, 15.724], [3.762, 3.201, 14.762], [0.702, 3.189, 14.734], [6.521, 6.34, 12.811], [8.481, 6.357, 12.881], [9.078, 1.606, 11.982], [5.783, 1.463, 11.918], [6.506, 4.744, 15.654], [8.44, 4.737, 15.662], [9.066, 6.335, 14.75], [6.038, 6.222, 14.619], [6.468, 3.207, 12.871], [8.598, 3.18, 12.936], [9.08, 4.75, 11.974], [5.772, 4.905, 11.864], [6.523, 1.629, 15.649], [8.651, 1.599, 15.661], [9.161, 3.19, 14.748], [5.644, 3.334, 14.798], [1.251, 3.195, 18.472], [3.342, 3.196, 18.307], [3.879, 4.759, 17.477], [0.581, 4.894, 17.442], [1.234, 1.56, 21.254], [3.104, 1.474, 21.283], [3.911, 3.165, 20.319], [0.59, 3.166, 20.49], [1.281, 6.354, 18.415], [3.239, 6.351, 18.428], [3.831, 1.602, 17.498], [0.635, 1.468, 17.457], [1.23, 4.795, 21.249], [3.134, 4.89, 21.273], [3.759, 0.017, 20.311], [0.69, 0.005, 20.263], [6.503, 3.179, 18.396], [8.474, 3.17, 18.403], [9.068, 4.777, 17.485], [5.809, 4.666, 17.419], [6.504, 1.591, 21.228], [8.424, 1.55, 21.143], [9.051, 3.158, 20.279], [6.037, 3.077, 20.207], [6.458, 0.003, 18.495], [8.595, 6.363, 18.433], [9.128, 1.572, 17.5], [5.708, 1.712, 17.571], [6.518, 4.811, 21.293], [8.635, 4.793, 21.149], [9.154, 0.009, 20.25], [5.636, 0.148, 20.431]]}, "run_times": ["r²SCAN+rVV10 relaxation of the 32-atom cell in our DFT code (32 atoms): 21 s on 16 vCPUs (Intel Xeon).", "HSE06 levels of the 32-atom cell in our DFT code (32 atoms): 22 s on 16 vCPUs (AMD EPYC).", "r²SCAN+rVV10 relaxation of a random cell of 256 atoms in our DFT code, 12 runs (256 atoms): 92 to 314 s each on 32 vCPUs (AMD EPYC, Intel Xeon).", "HSE06 levels of a random cell of 256 atoms in our DFT code, 6 runs (256 atoms): 90 to 225 s each on 32 vCPUs (AMD EPYC, Intel Xeon).", "HSE06 levels of a random cell of 256 atoms in our DFT code, 6 runs (256 atoms): 13 to 20 s each on one H100."]}